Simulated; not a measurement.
{"formula": "Y5Ru4Ag", "space_group": "P4/mmm", "property": "optical response and colour of a metal", "method": {"name": "r²SCAN", "program": "dft", "known_error": "In our tests on 21 metals, its reflectance near 633 nm missed the measured one by 4 percentage points in the median, but by 19 to 28 in copper, TiN and AuAl₂, and in an earlier test by 38 in VN."}, "notes": ["The spectrum is that of independent particles, without local fields or spin–orbit coupling. The free electrons' damping isn't calculated, but taken as 0.1 eV. The transitions between bands are smeared by 0.1 eV, and their lifetimes, which would smooth peaks and dips, are left out.", "A reflectance is a flat surface's at normal incidence, and the colour is that of its mirror reflection in daylight. They and ε are means over polarisations. The film is free-standing and has that mean ε, and the sunlight is AM1.5G. The sphere is far smaller than the wavelength, and a value for a range is a mean over photon energy. The dip is the lowest clear local minimum from 390 to 750 nm, and its place is only rough.", "The lowest plasmon is taken as the first energy at which ε₁ rises through zero with an ε₂ under 2, or under 5 if that zero is sharp. The strongest peak of energy loss can lie far higher. Over 8 eV ε₁ often grazes zero, so the plasmon can be many eV wide, and another zero could have counted. Its energy hasn't been tested against measurement."], "values": {"unscreened_plasma_energy_of_free_electrons_eV": 4.99, "least_unscreened_plasma_energy_over_polarisations_eV": 4.8, "polarisation_of_plasmon_and_onset": "along c", "lowest_plasmon_eV": 11.61, "interband_onset_eV": null, "reflectance_percent": {"450 nm": 38, "550 nm": 48, "633 nm": 48, "650 nm": 49}, "permittivity_at_633_nm": {"ε1": -1.1, "ε2": 12}, "dip_in_reflectance": {"wavelength_nm": 420, "reflectance_percent": 36}, "interband_ε2": {"0.5 eV": 79, "0.75 eV": 36, "1 eV": 18, "1.25 eV": 16, "1.5 eV": 13, "2 eV": 12, "3 eV": 9.5, "5 eV": 9.0}, "plasmonic_quality_−ε1/ε2_at_633_nm": 0.09, "colour_CIELAB": {"L*": 74, "a*": -3, "b*": 9, "C*": 9}, "sunlight_absorbed_by_an_opaque_piece_percent": 41, "daylight_through_a_10_nm_film_percent": 34, "width_of_hyperbolic_range_eV": 0.0, "absorption_of_a_small_sphere_in_water_um2_per_um3": {"400 to 700 nm": 21, "700 to 1350 nm": 7.3}, "mean_interband_ε2_from_800_to_2500_nm": 27}, "structure": {"cell": {"a": 3.416, "c": 17.488}, "sites": [["Y", "1a", 0, 0, 0], ["Y", "2g", 0, 0, 0.1921], ["Y", "2g", 0, 0, 0.3832], ["Ru", "2h", 0.5, 0.5, 0.0966], ["Ru", "2h", 0.5, 0.5, 0.2934], ["Ag", "1d", 0.5, 0.5, 0.5]], "relaxed_in": "r²SCAN", "starting_structure": "a calculated one from the Alexandria database"}, "ground_state": {"method": "r²SCAN", "program": "dft", "energy_above_hull_meV_per_atom": 14, "magnetic_order": "none"}, "notes_on_the_results": {"notes": ["The free electrons' plasma energy is 4.99 eV (4.8 across c and 5.3 along c). The plasmon is given for light polarised along c, where the crystal conducts best. That polarisation's ε₁ first rises through zero at 2.62 eV, but with an ε₂ of 7.9 that is too damped to count as a plasmon. The lowest zero that is sharp, or has little loss, is the plasmon at 11.61 eV.", "Up to 8 eV, the mean ε₂ of the transitions between bands has a local peak of 14 at 4.2 eV. For light polarised along c, the ε₂ of the transitions between bands is already over 1 at 0.3 eV, the lowest energy that is looked at, so no onset is given. A clear window, in which it stays under 1 just above the plasmon, is looked for only where the plasmon lies under 5 eV.", "At 633 nm, depending on the polarisation, it reflects 47% across c and 49% along c, a contrast of 2 points.", "Between 0.5 and 5 eV, a small sphere of it in water absorbs with its most prominent peak at 2.68 eV, where its cross-section for each volume is 25 μm² per μm³ and ε is 0.66 + 7.5i for the polarisation that absorbs most. By 5 eV that cross-section has risen further, to 59. The sphere's plasmon needs ε₁ near −3.5 and a small ε₂.", "From 1.97 eV to 2.20 eV, ε₁ is negative for one polarisation and positive for another, and that is the widest of several such stretches. But to count as hyperbolic it has to be larger in size than ε₂ in both, and no such range is 0.05 eV wide. Within that stretch it comes nearest at 2.08 eV, where ε is 1.3 + 14i across c and −1.4 + 9.8i along c."]}, "run_times": {"this_property": ["r²SCAN single point with independent-particle optics (10 atoms, 324 k-points, 162-point k-mesh for the optics, 175 bands, k·p interpolation between the k-points): 91 s on 4 vCPUs (AMD EPYC)."]}}